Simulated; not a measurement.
{"formula": "Ba2Ir4Sn3Sb", "space_group": "P-4m2", "property": "Bader charges", "method": {"name": "r²SCAN, with Bader's analysis of the density", "program": "our DFT code", "known_error": "In our tests on over 100 crystals, our DFT code's and VASP's mean charges of an element differed by 0.01 e in the median, and by about 0.3 e at most, in perchlorates, where our DFT code's match a calculation with all the electrons."}, "notes": ["Sites are numbered by element in the order of the structure's list, and are given only where an element's atoms differ by 0.05 e or more.", "A Bader charge is not an oxidation state: in a salt it's usually smaller, and in an alloy it also counts how the atoms share the space.", "Our own script averages the atoms' charges, and gives any maximum of the density on a bond between two like atoms of a non-metal or metalloid to those atoms.", "Electrons between the atoms, as in an electride, count as an atom's unless the density has a maximum there.", "The values leave out spin–orbit coupling."], "structure": {"cell": {"a": 4.644, "c": 10.777}, "sites": [["Ba", "2g", 0, 0.5, 0.2467], ["Ir", "1a", 0, 0, 0], ["Ir", "1b", 0.5, 0.5, 0], ["Ir", "2g", 0, 0.5, 0.6229], ["Sn", "1c", 0.5, 0.5, 0.5], ["Sn", "2g", 0, 0.5, 0.8741], ["Sb", "1d", 0, 0, 0.5]], "relaxed_in": "r²SCAN", "starting_structure": "a calculated one from the Alexandria database"}, "values": {"mean_charges_e": {"Ba": 1.29, "Ir": -1.13, "Sn": 0.54, "Sb": 0.32}, "charges_of_unlike_sites_e": {"Ir1": -0.96, "Ir2": -0.97, "Ir3": -1.3, "Sn1": 0.59, "Sn2": 0.51}, "mean_basin_volumes_Å3": {"Ba": 24.3, "Ir": 25.6, "Sn": 19.9, "Sb": 21.6}}, "ground_state": {"method": "r²SCAN", "program": "our DFT code", "energy_above_hull_meV_per_atom": 59, "magnetic_order": "none"}, "run_times": {"this_property": ["Our DFT code, r²SCAN single point with Bader charges (10 atoms, 384 k-points): 42 s on 4 vCPUs (AMD EPYC)."]}}